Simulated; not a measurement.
{"formula": "C9H7ClF3NO4S", "space_group": "P-1", "property": "band gap", "method": {"name": "HSE06, without phonons or spin–orbit coupling, but for the values that name the coupling", "program": "dft", "known_error": ""}, "notes": ["Coordinates of k are in the reciprocal axes of the conventional cell."], "values": {"band_gap_eV": 3.88, "gap_type": "direct", "valence_top_at": "zone-boundary point k = (0.5, 0.5, 0.5)", "conduction_bottom_at": "zone-boundary point k = (0.5, 0.5, 0.5)", "least_direct_gap_eV": 3.88, "band_gap_with_spin_orbit_eV": 3.88}, "structure": {"cell": {"a": 5.028, "b": 9.724, "c": 11.625, "alpha": 83.69, "beta": 86.84, "gamma": 84.62}, "sites": [["C", "2i", 0.0044, 0.3647, 0.3335], ["C", "2i", 0.023, 0.461, 0.2264], ["C", "2i", 0.029, 0.8152, 0.4631], ["C", "2i", 0.1458, 0.2884, 0.5262], ["C", "2i", 0.1649, 0.3775, 0.4255], ["C", "2i", 0.1766, 0.7392, 0.6553], ["C", "2i", 0.1895, 0.8287, 0.5534], ["C", "2i", 0.2692, 0.9729, 0.8654], ["C", "2i", 0.2541, 0.6344, 0.12], ["H", "2i", 0.0459, 0.8839, 0.3839], ["H", "2i", 0.0911, 0.716, 0.1249], ["H", "2i", 0.3015, 0.458, 0.4172], ["H", "2i", 0.2414, 0.5839, 0.0416], ["H", "2i", 0.3288, 0.9077, 0.543], ["H", "2i", 0.3215, 0.6602, 0.8113], ["H", "2i", 0.4472, 0.6747, 0.1235], ["O", "2i", 0.1375, 0.5263, 0.8506], ["O", "2i", 0.2338, 0.5343, 0.2208], ["O", "2i", 0.3024, 0.2003, 0.1351], ["O", "2i", 0.408, 0.0484, 0.3186], ["N", "2i", 0.3423, 0.7428, 0.748], ["S", "2i", 0.5128, 0.8632, 0.7815], ["Cl", "2i", 0.3376, 0.3091, 0.6418], ["F", "2i", 0.0622, 0.0229, 0.8018], ["F", "2i", 0.1811, 0.8969, 0.9595], ["F", "2i", 0.3878, 0.0787, 0.8968]], "relaxed_in": "r²SCAN+rVV10", "starting_structure": "a measured one from the Crystallography Open Database"}, "ground_state": {"method": "r²SCAN+rVV10", "program": "dft", "energy_above_hull_meV_per_atom": 292, "band_gap_eV": 3.11, "magnetic_order": "none"}, "notes_on_the_results": {"notes": ["Spin–orbit coupling doesn't change the gap in r²SCAN on this structure, and so is taken not to change HSE06's.", "The remaining notes are on the crystal's structure and ground state.", "Its volume ends 9% smaller than in the measured structure from which it began. The calculation leaves out thermal and zero-point expansion."]}, "run_times": {"this_property": ["HSE06 single point with band energies (52 atoms, 12 k-points, bands at 4 k-points): 29 s on 32 vCPUs (Intel Xeon).", "r²SCAN single point, 2 runs (52 atoms): 9 s (16 k-points) and 24 s (80 k-points) on 16 vCPUs (Intel Xeon).", "r²SCAN single point with band energies, 2 runs (52 atoms, 16 k-points): 13 s (bands at 7 k-points) and 32 s (bands at 81 k-points) on 16 vCPUs (Intel Xeon).", "r²SCAN+SOC single point with band energies (52 atoms, 16 k-points, with a search for the band edges over many further k-points): 36 s on 16 vCPUs (Intel Xeon).", "Together these used 46 vCPU-minutes.", "Of these, the runs added for a study of the band edges with spin–orbit coupling (methods run: r²SCAN, r²SCAN+SOC) used 30 vCPU-minutes.", "A calculation may also rest on runs that weren't added for it."]}}